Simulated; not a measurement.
{"formula": "Rb2NaPdF6", "space_group": "I4/mmm", "property": "relaxed structure and formation energy", "method": {"name": "r²SCAN", "program": "dft", "known_error": "On oxides and halides in our tests, it missed measured formation enthalpies by 0.07 eV per atom and volumes by 1% on average. Its competing phases and elements may have used any of our builds. Put on one zero, their energies agreed within 0.13 meV per atom in nine of ten, but about one magnetic run in fifty ended in another state."}, "notes": ["A learned potential took the relaxation's first steps, and DFT finished it. No distortion of lower symmetry was looked for, except any that an order of spins or orbitals brings, so the crystal may be unstable against one.", "The hull is built from a list of measured and predicted phases of these elements, in the same method. Most of those were relaxed by a learned potential and then loosely by DFT, which in a few left the potential's cell as it was.", "In our tests the cohesive energies of 22 transition metals missed by 0.4 eV per atom on average, and a compound carries its elements' errors in proportion.", "A label such as F1 counts that element's sites, in the structure's order.", "The formation energy is relative to bcc Rb, bcc Na, fcc Pd (ferromagnetic in r²SCAN, unlike the real metal; the moments lower that metal by about 10 meV per Pd atom) and F₂ molecules.", "The relaxed crystal is itself among the listed phases, one from the Materials Project.", "Its gap is called direct or indirect in the zone of the magnetic cell, which is twice as large as the crystal's primitive cell and folds its bands.", "r²SCAN can choose the wrong magnetic order, or give one to a crystal that really has none."], "caution": "Some of these results are doubtful; see the notes after them.", "values": {"formation_energy_eV_per_atom": -2.494, "energy_above_hull_meV_per_atom": 0, "cohesive_energy_eV_per_atom": 3.69, "band_gap_eV": 0.93, "gap_is_direct": false, "least_direct_gap_eV": 0.98, "density_g_per_cm3": 4.4, "volume_Å3_per_atom": 15.62, "magnetic_order": "antiferromagnetic", "kind_of_order_is_decided_in_this_method": false, "net_moment_μB_per_formula_unit": 0.0, "dimensions_of_bonding": 3, "is_polar": false, "nearest_neighbours_Å": {"Pd–F": 1.96, "Na–F": 2.23, "Rb–F": 2.98}, "neighbours": {"Rb": "12 F (4 at 2.98 and 8 at 3.05 Å) [RbF₁₂ cuboctahedron]", "Na": "6 F (2 at 2.23 and 4 at 2.25 Å) [NaF₆ octahedron]", "Pd": "6 F (4 at 1.96 and 2 at 2.18 Å)", "F1": "1 Pd at 2.18 Å, 1 Na at 2.23 Å and 4 Rb at 2.98 Å", "F2": "1 Pd at 1.96 Å, 1 Na at 2.25 Å and 4 Rb at 3.05 Å"}, "shortest_distances_of_other_pairs_Å": {"Rb–Na": 3.7, "Rb–Pd": 3.7}, "lowest_mixture_of_other_formulas": [{"formula": "Rb2PdF6", "space_group": "Fm-3m", "share_of_atoms": 0.45, "formation_energy_eV_per_atom": -2.34, "structure_is_from": "the Materials Project"}, {"formula": "Rb2PdF4", "space_group": "P4/mmm", "share_of_atoms": 0.35, "formation_energy_eV_per_atom": -2.378, "structure_is_from": "OQMD"}, {"formula": "NaF", "space_group": "Fm-3m", "share_of_atoms": 0.2, "formation_energy_eV_per_atom": -2.951, "structure_is_from": "the Materials Project"}], "energy_above_that_mixture_meV_per_atom": -18}, "measured": ["Measured: density 4.33 g/cm³ (tetragonal, 298 K).", "Measured: density 4.38 g/cm³ (tetragonal, 298 K, X-ray)."], "structure": {"cell": {"a": 5.956, "c": 8.809}, "sites": [["Rb", "4d", 0, 0.5, 0.25], ["Na", "2a", 0, 0, 0], ["Pd", "2b", 0, 0, 0.5], ["F", "4e", 0, 0, 0.2527], ["F", "8h", 0.2669, 0.2669, 0]], "relaxed_in": "r²SCAN", "before_relaxation": {"source": "a calculated one from the Materials Project", "space_group": "I4/mmm", "cell": {"a": 6.099, "c": 9.001}, "sites": [["Rb", "4d", 0, 0.5, 0.25], ["Na", "2a", 0, 0, 0], ["Pd", "2b", 0, 0, 0.5], ["F", "4e", 0, 0, 0.2539], ["F", "8h", 0.2685, 0.2685, 0]]}}, "notes_on_the_results": {"notes": ["The lowest orders that were compared lie within 1 meV per magnetic atom of each other, so in this method the crystal would order only below about 10 K, if at all, unless other pairs of spins couple more strongly.", "Through its 6 F, Na shares corners with 6 Pd. Through its 6 F, Pd shares corners with 6 Na. That count leaves out Rb.", "Learned potentials relaxed some other structures of this formula and put them higher, and DFT didn't calculate them, so one may still be lower. The nearest is in space group Fm-3m, and is estimated to lie about 20 meV per atom higher.", "The magnetic order is undecided, since the lowest states are too close to rank with confidence.", "Without a U, the gap in r²SCAN of a compound with moments on an open d shell can be several times too narrow."]}, "run_times": {"relaxation_and_ground_state": ["r²SCAN single point, 7 runs: from 5 s (10 atoms, 5×5×5 k-mesh, light settings) to 39 s (10 atoms, 8×8×8 k-mesh, spin-polarised) on 4 vCPUs (Intel Xeon), summing to 2.0 min.", "r²SCAN single point, 2 runs (20 atoms, spin-polarised): 6 s (64 k-points, light settings) and 6 s (150 k-points) on 16 vCPUs (AMD EPYC).", "r²SCAN relaxation (10 atoms, 75 k-points, spin-polarised, 6 steps): 15 s on 4 vCPUs (Intel Xeon).", "r²SCAN relaxation, 3 runs (10 atoms, spin-polarised): from 6 s (5×5×5 k-mesh, 6 steps) to 7 s (300 k-points, 2 steps) on 16 vCPUs (AMD EPYC), summing to 19 s.", "r²SCAN single point with band energies, 2 runs (20 atoms, 150 k-points, spin-polarised): 20 s (bands at 64 k-points) and 21 s (bands at 22 k-points) on 16 vCPUs (Intel Xeon).", "Together these used 28 vCPU-minutes."]}}